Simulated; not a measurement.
{"material": "amorphous Si₃₄Ge₃₃Se₃₃", "family": "infrared chalcogenide glasses", "design": {"base": "Se", "second": "Ge", "second_percent": 33, "third": "Si", "third_percent": 34, "fourth": null, "fourth_percent": 0}, "nominal_atomic_percent": {"Ge": 33.0, "Se": 33.0, "Si": 34.0}, "method": "One cell of this glass, which learned potentials quenched from the melt and DFT then relaxed. One cell's values scatter about the glass's. The melts were cooled under a load, which was chosen to bring six trial glasses near their measured densities. So fast a quench leaves more disorder than a real glass has, and the composition may really crystallise or unmix. VASP then calculated the cells in r²SCAN+rVV10 at one k-point, without spin. A cell counts as relaxed if no force is over 0.15 eV/Å. A learned potential proposes how the ions follow a strain or a field, and directions in which it slides are pinned. That can leave one cell's modulus a fifth too high. The moduli are Voigt's averages, an upper bound. Neighbours are counted within 0.4 Å of the sum of their covalent radii but not across four-membered rings, and their means are over the atoms. The mean bond length averages each kind of bond's median. The formation energy is from the elements' crystals and molecules, whose runs had their own cutoff and k-meshes, with no correction. The electrons' responses are plain r²SCAN's. The spectrum is of independent electrons on a finer mesh, with the empty bands raised by HSE06's shift. Tauc's line is fitted where α is 100,000 to 400,000 per cm. The index is at 1550 nm, from that spectrum alone. The index leaves out the defects' absorption, below the Tauc gap or under 0.25 eV in r²SCAN. A nearly gapless cell's index can be a fifth from the others'.", "check_against_measurements": {"summary": "Against measurements on chalcogenide films and glasses, this method's mean error, and its root-mean-square error in a change, were: density 3% low and 4% (32 cases, and 1 with no value); Young's modulus 14% low and 20% (32 cases); index 7% high and 11% (18 cases); dielectric constant κ 4% high and 24% (8 cases, and 2 with no value); Tauc gap 22% low and 29% (27 cases). Over amorphous materials of all sorts, they were 1% high and 2% for 50 bond lengths, and 1% high and 13% for 53 coordination numbers. Between like materials the Tauc gap did no better than predicting no change. There were too few cases to judge dielectric constant κ. No formation energy or thermal conductivity was compared.", "properties": {"density": {"bar": "met", "least_change_taken_as_resolved": "10%"}, "Young's modulus": {"bar": "missed, with an error in a change of 20%, against a bar of 13% and 44% for predicting no change", "least_change_taken_as_resolved": "22%"}, "refractive index": {"bar": "missed, with an error in a change of 11%, against a bar of 3.5% and 22% for predicting no change", "least_change_taken_as_resolved": "13%"}, "mean bond length": {"bar": "missed, with an error in a change of 2.7% among films, against a bar of 2% and 22% for predicting no change", "least_change_taken_as_resolved": "4%"}, "mean coordination number": {"bar": "missed, with an error in a change of 13% (15% among films), against a bar of 10% and 69% for predicting no change", "least_change_taken_as_resolved": "17%"}}, "failed": {"Tauc gap, between like materials": "an error in a change of 29%, against a bar of 9% and 24% for predicting no change"}}, "atoms_in_the_cell": {"Ge": 33, "Se": 33, "Si": 34}, "density_g_per_cm3": 4.053, "youngs_modulus_gpa": 54.979, "mean_coordination": 3.34, "mean_bond_length_angstrom": 2.399, "formation_energy_ev_per_atom": -0.054, "static_dielectric_constant": 13.796, "refractive_index": 3.455, "tauc_gap_ev": 0.923, "bulk_modulus_gpa": 38.149, "shear_modulus_gpa": 21.821, "electronic_dielectric_constant": 10.852, "hse06_gap_between_levels_at_gamma_ev": 0.829, "failures": [], "structure_from_the_learned_potential": {"cubic_cell_side_angstrom": 13.504, "positions_angstrom": {"Ge": [[0.429, 10.947, 0.091], [6.491, 9.026, 1.415], [9.133, 4.115, 3.55], [1.962, 10.904, 3.804], [5.266, 6.841, 8.496], [3.809, 12.791, 0.7], [7.459, 6.49, 6.546], [2.162, 1.894, 3.941], [5.993, 2.257, 5.326], [11.654, 11.922, 0.722], [7.607, 4.133, 5.486], [7.121, 13.491, 5.553], [4.469, 2.568, 3.339], [4.036, 10.843, 12.682], [5.977, 12.164, 3.863], [8.256, 8.954, 13.195], [10.596, 9.655, 0.204], [11.219, 6.738, 5.272], [1.127, 3.49, 5.54], [1.598, 12.388, 1.704], [1.778, 13.173, 4.972], [1.791, 6.015, 5.849], [0.669, 9.803, 5.927], [2.493, 8.767, 2.531], [10.957, 0.931, 0.875], [5.357, 11.047, 8.898], [7.117, 12.378, 7.793], [3.483, 7.347, 4.377], [5.23, 0.406, 2.398], [9.024, 2.419, 1.687], [12.811, 2.619, 1.0], [12.293, 1.555, 11.092], [13.379, 3.438, 12.19]], "Se": [[5.604, 7.839, 10.999], [1.738, 2.29, 7.603], [12.823, 7.302, 8.439], [7.289, 3.902, 10.312], [12.27, 3.234, 5.853], [8.952, 3.103, 7.189], [11.904, 11.307, 8.916], [11.636, 1.886, 8.835], [0.485, 13.451, 11.381], [3.823, 12.689, 9.727], [9.449, 3.708, 13.203], [3.836, 2.677, 10.501], [12.174, 5.116, 10.998], [5.204, 2.511, 7.57], [7.975, 10.562, 11.452], [9.792, 6.728, 7.203], [3.534, 12.622, 6.504], [11.884, 11.215, 3.065], [2.018, 5.649, 1.215], [12.622, 4.659, 2.35], [10.32, 0.692, 12.044], [2.836, 1.74, 0.226], [9.502, 13.372, 5.219], [8.421, 6.823, 12.157], [5.586, 4.306, 0.091], [11.671, 8.653, 11.797], [12.887, 13.352, 5.905], [8.69, 10.592, 7.724], [5.012, 5.832, 3.231], [2.684, 5.845, 8.147], [8.405, 12.373, 1.131], [7.893, 0.416, 9.426], [6.542, 0.88, 12.42]], "Si": [[7.488, 10.855, 2.633], [3.53, 5.199, 13.046], [13.475, 0.907, 7.938], [0.281, 12.562, 9.31], [7.186, 0.864, 1.151], [11.889, 6.555, 12.759], [8.861, 9.724, 4.236], [5.784, 10.201, 11.091], [3.806, 7.437, 12.42], [13.34, 7.5, 6.194], [4.128, 11.124, 4.844], [5.789, 2.951, 11.757], [0.437, 8.828, 1.307], [9.768, 5.905, 0.251], [11.812, 9.076, 2.217], [12.21, 11.177, 6.632], [7.268, 2.431, 8.538], [1.862, 10.314, 11.729], [7.111, 8.308, 4.958], [1.48, 7.641, 9.108], [0.588, 7.028, 13.39], [6.84, 7.22, 2.91], [4.187, 8.997, 0.721], [4.487, 9.093, 7.745], [2.087, 11.207, 9.556], [9.863, 11.177, 5.827], [1.73, 7.967, 11.499], [11.361, 4.536, 4.252], [2.361, 3.389, 12.094], [10.235, 7.953, 3.498], [4.918, 9.016, 5.485], [8.95, 6.26, 2.436], [2.192, 9.543, 7.922], [1.178, 1.329, 1.826]]}}, "structure_relaxed_by_dft": {"cubic_cell_side_angstrom": 13.464, "positions_angstrom": {"Ge": [[0.449, 10.921, 0.124], [6.453, 8.982, 1.391], [9.107, 4.075, 3.576], [2.014, 10.925, 3.765], [5.253, 6.71, 8.456], [3.847, 12.709, 0.704], [7.401, 6.511, 6.575], [2.176, 1.859, 3.988], [5.973, 2.299, 5.286], [11.656, 11.872, 0.737], [7.546, 4.194, 5.479], [7.107, 0.041, 5.492], [4.432, 2.611, 3.318], [4.029, 10.822, 12.582], [5.977, 12.149, 3.811], [8.233, 8.911, 13.141], [10.569, 9.63, 0.231], [11.146, 6.734, 5.304], [1.143, 3.49, 5.547], [1.637, 12.36, 1.697], [1.76, 13.099, 5.055], [1.741, 5.998, 5.865], [0.687, 9.752, 5.882], [2.474, 8.758, 2.561], [10.975, 0.894, 0.899], [5.311, 11.046, 8.817], [7.043, 12.387, 7.705], [3.461, 7.334, 4.392], [5.208, 0.454, 2.368], [9.035, 2.381, 1.692], [12.809, 2.619, 1.039], [12.25, 1.553, 11.098], [13.369, 3.423, 12.196]], "Se": [[5.583, 7.856, 10.881], [1.714, 2.251, 7.627], [12.716, 7.356, 8.454], [7.347, 3.936, 10.252], [12.241, 3.28, 5.888], [8.935, 3.105, 7.125], [11.738, 11.314, 8.902], [11.563, 1.912, 8.868], [0.488, 13.4, 11.357], [3.755, 12.663, 9.749], [9.446, 3.66, 13.165], [3.879, 2.777, 10.442], [12.136, 5.069, 10.978], [5.202, 2.5, 7.552], [8.031, 10.451, 11.302], [9.741, 6.672, 7.243], [3.667, 12.617, 6.486], [11.814, 11.178, 3.091], [2.003, 5.609, 1.22], [12.587, 4.706, 2.364], [10.312, 0.6, 12.037], [2.9, 1.743, 0.206], [9.502, 13.342, 5.225], [8.361, 6.741, 12.158], [5.62, 4.341, 0.116], [11.605, 8.635, 11.734], [12.762, 13.342, 5.926], [8.534, 10.516, 7.606], [4.968, 5.818, 3.207], [2.524, 5.72, 8.177], [8.322, 12.301, 0.988], [7.925, 0.407, 9.344], [6.569, 0.931, 12.343]], "Si": [[7.463, 10.833, 2.567], [3.558, 5.216, 13.031], [13.384, 0.901, 7.934], [0.199, 12.499, 9.294], [7.177, 0.866, 1.113], [11.855, 6.532, 12.726], [8.829, 9.7, 4.16], [5.814, 10.199, 11.004], [3.811, 7.427, 12.33], [13.272, 7.485, 6.213], [4.161, 11.104, 4.819], [5.83, 3.014, 11.711], [0.443, 8.781, 1.334], [9.764, 5.866, 0.266], [11.787, 9.024, 2.249], [12.143, 11.103, 6.625], [7.277, 2.434, 8.506], [1.822, 10.267, 11.679], [7.112, 8.269, 4.923], [1.43, 7.582, 9.094], [0.585, 6.987, 13.359], [6.812, 7.172, 2.893], [4.146, 8.962, 0.715], [4.502, 9.016, 7.707], [2.041, 11.169, 9.499], [9.815, 11.116, 5.779], [1.703, 7.92, 11.466], [11.322, 4.534, 4.26], [2.414, 3.384, 12.082], [10.181, 7.909, 3.491], [4.937, 9.003, 5.441], [8.922, 6.206, 2.437], [2.201, 9.464, 7.901], [1.239, 1.335, 1.831]]}}, "run_times": ["melt and quench on a learned NEP in LAMMPS, and an anneal on PET-MAD-S 1.6, 6 runs (100 atoms): 849 to 1,333 s each on 4 vCPUs (AMD EPYC, Intel Xeon).", "r²SCAN+rVV10 relaxation in VASP, 6 runs (100 atoms): 274 to 587 s each on 16 vCPUs (AMD EPYC, Intel Xeon).", "r²SCAN response to a field in VASP, 4 runs (100 atoms): 1,047 to 2,305 s each on 16 vCPUs (AMD EPYC, Intel Xeon).", "r²SCAN+rVV10 force constants in VASP, 4 runs (100 atoms): 359 to 502 s each on 16 vCPUs (AMD EPYC, Intel Xeon).", "r²SCAN+rVV10 elastic constants in VASP, 6 runs (100 atoms): 547 to 1,816 s each on 16 vCPUs (AMD EPYC, Intel Xeon).", "HSE06 levels in VASP, 4 runs (100 atoms): 118 to 174 s each on 16 vCPUs (AMD EPYC).", "r²SCAN optical spectrum in VASP, 4 runs (100 atoms): 306 to 926 s each on 16 vCPUs (AMD EPYC, Intel Xeon)."]}